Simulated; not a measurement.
{"material": "amorphous Al₀.₈Ta₀.₂O₁.₄₆N₀.₁₆ on GaN", "family": "amorphous insulators on GaN and silicon carbide", "design": {"channel": "GaN", "host": "Al", "guest": "Ta", "share": 0.2, "nitrogen": 0.1}, "what": "one cell of amorphous Al₀.₈Ta₀.₂O₁.₄₆N₀.₁₆", "formula": "Al36Ta9N7O66", "method": "Quenched from the melt with the learned potential PET-MAD, which also gave the vibrations, and relaxed with its cell in r²SCAN (our DFT code). The gap with vibrations is from one snapshot, so its difference from the gap at rest is noisy. A gap is at Γ. It passes over one filled level for every 20 anions, and up to as many empty ones that are spread over fewer than ten atoms. The optical permittivity is from r²SCAN in VASP.", "check_against_measurements": {"summary": "Barriers for holes were compared with 18 photoemission values from three groups, mostly of simple oxides on GaN. A change of insulator within one group's values was 0.63 eV off, against 1.03 eV for predicting no change, but among the metal oxides alone it was hardly better than predicting no change. Barriers for electrons failed the same check (1.6 eV off, no better than no change), and oxynitrides, the interface's own dipole and the other properties are unchecked.", "properties": {"barrier for holes": {"bar": "missed, with an error in a change of 0.63 eV, where 0.5 was allowed and predicting no change gives 1.03", "least_change_taken_as_resolved": "0.65 eV"}}, "failed": {"barrier for electrons": "an error in a change of 1.63 eV, against a bar of 0.50 and 1.60 for predicting no change"}}, "known_limit": "Against 12 measured cases on GaN and SiC, ten of this method's conduction edges were within about 0.8 eV, as often high as low. MgO's was about 3 eV too low, and that of an oxide of Al and Ti 1.5 eV too high. So a change in the barrier for electrons between insulators was no better than predicting none.", "caveats": ["By our own rule, a cell is partly crystallised if its cations' strongest Bragg peak is over half a perfect crystal's. Glassy ones have 0.15 to 0.4 of it, and some lie between.", "The hybrid's gaps of these glasses can miss those of real films by about 2 eV either way. Silica's is 9.9 eV against a measured 8.9 (Afanas'ev and Stesmans, 2000), and MgO's barriers on GaN are 2.3 eV for holes and 0.1 for electrons, against a measured 1.2 and 2.8 (Supardan and colleagues, 2019)."], "quench_ps": 14.4, "partly_crystallised": false, "gap_ev": {"r2scan": 4.265, "hse06": 5.272, "dielectric_dependent_pbe0": 6.675, "dielectric_dependent_pbe0_with_vibrations": 6.527}, "cations": {"Al": {"anions_around": 4.5, "median_bond_angstrom": 1.811}, "Ta": {"anions_around": 5.667, "median_bond_angstrom": 1.988}}, "largest_force_left_ev_angstrom": 0.015, "structure_from_learned_potential": {"lattice_angstrom": [[11.364, 0.0, 0.0], [0.0, 11.364, 0.0], [0.0, 0.0, 11.364]], "sites_fractional": [["O", 0.5188, 0.0193, 0.392], ["Al", 0.3641, 0.2925, 0.2876], ["O", 0.2835, 0.0532, 0.9427], ["O", 0.7244, 0.3877, 0.451], ["Al", 0.8692, 0.764, 0.7951], ["O", 0.6506, 0.2598, 0.0318], ["Al", 0.2443, 0.7918, 0.2441], ["O", 0.5708, 0.8449, 0.7815], ["O", 0.3442, 0.8214, 0.6865], ["Al", 0.3267, 0.2022, 0.915], ["O", 0.0458, 0.2195, 0.0546], ["O", 0.3553, 0.5874, 0.55], ["N", 0.5119, 0.5479, 0.368], ["O", 0.9593, 0.6478, 0.7426], ["O", 0.3614, 0.4385, 0.2148], ["O", 0.9977, 0.7462, 0.1422], ["O", 0.3211, 0.9516, 0.4757], ["O", 0.4547, 0.1698, 0.6004], ["Al", 0.88, 0.3641, 0.4778], ["Al", 0.3854, 0.0366, 0.1645], ["O", 0.354, 0.9224, 0.2661], ["O", 0.7182, 0.9197, 0.9825], ["O", 0.5331, 0.4046, 0.6107], ["O", 0.844, 0.3175, 0.6166], ["O", 0.9319, 0.28, 0.84], ["Al", 0.1907, 0.3423, 0.7345], ["Ta", 0.3424, 0.5526, 0.3573], ["O", 0.9929, 0.0467, 0.8939], ["Al", 0.6048, 0.4145, 0.3538], ["Al", 0.2567, 0.7651, 0.8017], ["O", 0.2314, 0.0743, 0.1847], ["Al", 0.2941, 0.8945, 0.9883], ["O", 0.7395, 0.6516, 0.4077], ["Al", 0.4635, 0.1492, 0.4536], ["Al", 0.6021, 0.2247, 0.1954], ["O", 0.2004, 0.8356, 0.0963], ["O", 0.9268, 0.8292, 0.9334], ["Al", 0.2872, 0.4378, 0.0746], ["O", 0.363, 0.7683, 0.9137], ["Ta", 0.8191, 0.6258, 0.5552], ["O", 0.1577, 0.7861, 0.5554], ["O", 0.2128, 0.6311, 0.2186], ["O", 0.4365, 0.9358, 0.0542], ["Al", 0.6577, 0.5731, 0.7974], ["O", 0.3371, 0.3902, 0.712], ["Al", 0.2498, 0.9095, 0.6001], ["O", 0.5215, 0.7705, 0.5266], ["Al", 0.4924, 0.7615, 0.6778], ["N", 0.1561, 0.0196, 0.6671], ["Al", 0.8395, 0.2105, 0.7333], ["Al", 0.0284, 0.5635, 0.3856], ["O", 0.7781, 0.1114, 0.8607], ["O", 0.5179, 0.2787, 0.3564], ["O", 0.7492, 0.6852, 0.8608], ["N", 0.4991, 0.6133, 0.7658], ["Al", 0.215, 0.6445, 0.5759], ["Al", 0.4399, 0.8729, 0.3971], ["O", 0.8686, 0.4089, 0.0369], ["O", 0.0994, 0.4346, 0.8289], ["O", 0.0867, 0.6455, 0.9673], ["O", 0.4566, 0.2496, 0.8497], ["O", 0.9785, 0.5521, 0.2424], ["Al", 0.0392, 0.065, 0.5679], ["Ta", 0.1397, 0.0378, 0.8322], ["O", 0.8333, 0.9129, 0.7572], ["N", 0.1639, 0.8707, 0.8757], ["O", 0.8222, 0.7757, 0.6105], ["Ta", 0.0035, 0.3495, 0.9663], ["O", 0.2846, 0.2816, 0.0395], ["O", 0.9671, 0.7122, 0.3995], ["Al", 0.1764, 0.2073, 0.1316], ["Al", 0.6998, 0.6551, 0.0047], ["Al", 0.8381, 0.9455, 0.6034], ["N", 0.7389, 0.9845, 0.4852], ["O", 0.3029, 0.3862, 0.4199], ["O", 0.3481, 0.7277, 0.3572], ["O", 0.2014, 0.6345, 0.7357], ["O", 0.2007, 0.2151, 0.8229], ["O", 0.0062, 0.3269, 0.397], ["Al", 0.4278, 0.5078, 0.6603], ["Al", 0.5852, 0.6895, 0.4052], ["O", 0.1272, 0.4497, 0.0696], ["Al", 0.6919, 0.3802, 0.6166], ["Ta", 0.629, 0.188, 0.8794], ["O", 0.9083, 0.1007, 0.6427], ["O", 0.3218, 0.1638, 0.3832], ["O", 0.6565, 0.3806, 0.2072], ["Ta", 0.6821, 0.9688, 0.3399], ["O", 0.3634, 0.5245, 0.9795], ["N", 0.7266, 0.5371, 0.658], ["O", 0.6902, 0.1121, 0.2484], ["O", 0.5598, 0.7191, 0.0019], ["O", 0.5763, 0.8203, 0.3203], ["O", 0.6595, 0.5077, 0.9546], ["O", 0.1429, 0.8825, 0.3312], ["Al", 0.0758, 0.5883, 0.8213], ["Al", 0.066, 0.8004, 0.9995], ["Al", 0.7146, 0.4031, 0.061], ["Al", 0.8522, 0.9722, 0.8985], ["O", 0.117, 0.1107, 0.4357], ["O", 0.9742, 0.9337, 0.5178], ["O", 0.4518, 0.1772, 0.1732], ["O", 0.7649, 0.6412, 0.1397], ["N", 0.6655, 0.2735, 0.7422], ["O", 0.5405, 0.049, 0.886], ["O", 0.1419, 0.302, 0.5942], ["Al", 0.4688, 0.2846, 0.6942], ["Al", 0.0866, 0.5919, 0.1276], ["O", 0.1948, 0.29, 0.2578], ["O", 0.9346, 0.5112, 0.4984], ["Al", 0.0556, 0.8303, 0.4455], ["Ta", 0.8712, 0.7155, 0.2425], ["Al", 0.2354, 0.0192, 0.3493], ["Al", 0.4459, 0.6353, 0.925], ["Ta", 0.1618, 0.2782, 0.4311], ["Ta", 0.5672, 0.8909, 0.9376], ["O", 0.8087, 0.8618, 0.264], ["O", 0.1653, 0.569, 0.449]]}, "structure_after_r2scan": {"lattice_angstrom": [[11.382, -0.024, 0.232], [-0.024, 11.448, 0.017], [0.232, 0.017, 11.217]], "sites_fractional": [["O", 0.5226, 0.0201, 0.3881], ["Al", 0.3697, 0.2911, 0.2864], ["O", 0.2812, 0.0534, 0.942], ["O", 0.7333, 0.382, 0.4502], ["Al", 0.863, 0.7679, 0.7853], ["O", 0.6513, 0.264, 0.029], ["Al", 0.2341, 0.7822, 0.2454], ["O", 0.5687, 0.8454, 0.7762], ["O", 0.3409, 0.819, 0.6882], ["Al", 0.3249, 0.202, 0.9152], ["O", 0.0483, 0.2195, 0.062], ["O", 0.3578, 0.5864, 0.5549], ["N", 0.5263, 0.5452, 0.3765], ["O", 0.9544, 0.6475, 0.7293], ["O", 0.3645, 0.4432, 0.2174], ["O", 0.9826, 0.7455, 0.1367], ["O", 0.3246, 0.9478, 0.4773], ["O", 0.456, 0.1714, 0.6], ["Al", 0.8908, 0.3687, 0.4742], ["Al", 0.3888, 0.0372, 0.1649], ["O", 0.3584, 0.9208, 0.2665], ["O", 0.7125, 0.9186, 0.9842], ["O", 0.5396, 0.4065, 0.6152], ["O", 0.8553, 0.3277, 0.6193], ["O", 0.937, 0.2741, 0.843], ["Al", 0.1912, 0.3425, 0.7363], ["Ta", 0.3596, 0.5438, 0.3685], ["O", 0.9885, 0.0445, 0.9021], ["Al", 0.6154, 0.4103, 0.357], ["Al", 0.2513, 0.7629, 0.8067], ["O", 0.2347, 0.0733, 0.1874], ["Al", 0.2889, 0.8953, 0.9905], ["O", 0.7489, 0.6558, 0.408], ["Al", 0.4665, 0.1486, 0.4517], ["Al", 0.606, 0.226, 0.1939], ["O", 0.1973, 0.8264, 0.0987], ["O", 0.9222, 0.8277, 0.9234], ["Al", 0.2815, 0.4377, 0.0806], ["O", 0.3578, 0.7686, 0.9146], ["Ta", 0.8349, 0.6261, 0.5579], ["O", 0.158, 0.7845, 0.5559], ["O", 0.1617, 0.6344, 0.2369], ["O", 0.4323, 0.9367, 0.05], ["Al", 0.6562, 0.5761, 0.7958], ["O", 0.3382, 0.3894, 0.7145], ["Al", 0.2483, 0.9059, 0.603], ["O", 0.5169, 0.7708, 0.5227], ["Al", 0.4891, 0.7621, 0.6775], ["N", 0.1547, 0.0179, 0.6709], ["Al", 0.843, 0.2159, 0.7327], ["Al", 0.0502, 0.5794, 0.363], ["O", 0.7784, 0.1129, 0.8637], ["O", 0.5236, 0.2772, 0.3539], ["O", 0.7444, 0.6887, 0.8579], ["N", 0.4982, 0.6149, 0.766], ["Al", 0.2144, 0.643, 0.5765], ["Al", 0.4467, 0.8769, 0.3935], ["O", 0.8702, 0.4119, 0.0337], ["O", 0.0958, 0.436, 0.8268], ["O", 0.0734, 0.6446, 0.9611], ["O", 0.4575, 0.2481, 0.8494], ["O", 0.9551, 0.5521, 0.2416], ["Al", 0.0397, 0.0638, 0.5721], ["Ta", 0.1367, 0.0393, 0.837], ["O", 0.8264, 0.9173, 0.7551], ["N", 0.1611, 0.8729, 0.8804], ["O", 0.8186, 0.7775, 0.6093], ["Ta", 0.006, 0.3454, 0.9679], ["O", 0.2845, 0.2839, 0.0411], ["O", 0.9726, 0.7158, 0.3986], ["Al", 0.1776, 0.2053, 0.1369], ["Al", 0.6932, 0.6581, 0.0059], ["Al", 0.8336, 0.9502, 0.6007], ["N", 0.7406, 0.9918, 0.4815], ["O", 0.3116, 0.3791, 0.4254], ["O", 0.346, 0.7096, 0.3367], ["O", 0.1964, 0.636, 0.7374], ["O", 0.1981, 0.2173, 0.8282], ["O", 0.0132, 0.3123, 0.3978], ["Al", 0.4304, 0.5075, 0.664], ["Al", 0.5948, 0.6916, 0.4058], ["O", 0.1227, 0.4521, 0.0721], ["Al", 0.7002, 0.3813, 0.6167], ["Ta", 0.6299, 0.1872, 0.8779], ["O", 0.9067, 0.1046, 0.6415], ["O", 0.327, 0.161, 0.3831], ["O", 0.6619, 0.3806, 0.2062], ["Ta", 0.689, 0.9722, 0.3354], ["O", 0.357, 0.5298, 0.9862], ["N", 0.7322, 0.538, 0.6559], ["O", 0.6946, 0.1127, 0.2393], ["O", 0.5532, 0.7203, 0.002], ["O", 0.5829, 0.8207, 0.3176], ["O", 0.6601, 0.51, 0.9538], ["O", 0.1466, 0.8836, 0.3347], ["Al", 0.0654, 0.5872, 0.8152], ["Al", 0.0553, 0.7994, 0.9976], ["Al", 0.7156, 0.4056, 0.0569], ["Al", 0.848, 0.9719, 0.8983], ["O", 0.1238, 0.1055, 0.4389], ["O", 0.9749, 0.9341, 0.5231], ["O", 0.4554, 0.1783, 0.1709], ["O", 0.751, 0.6475, 0.1435], ["N", 0.6711, 0.2712, 0.739], ["O", 0.542, 0.0479, 0.8806], ["O", 0.1421, 0.2976, 0.5992], ["Al", 0.471, 0.2853, 0.6938], ["Al", 0.0634, 0.5919, 0.121], ["O", 0.2048, 0.2916, 0.2589], ["O", 0.9432, 0.5149, 0.4811], ["Al", 0.0554, 0.831, 0.4492], ["Ta", 0.859, 0.7107, 0.2492], ["Al", 0.2403, 0.0148, 0.3517], ["Al", 0.4407, 0.6389, 0.9276], ["Ta", 0.1668, 0.2723, 0.4349], ["Ta", 0.5644, 0.8912, 0.934], ["O", 0.8132, 0.8645, 0.2659], ["O", 0.1689, 0.5613, 0.4564]]}, "run_times": ["r²SCAN and HSE06 on the channel's crystal in our DFT code (4 atoms): 11 s on 16 vCPUs (Intel Xeon).", "melt, quench and vibrations of the glass with PET-MAD, 6 runs (118 atoms): 2,438 to 2,693 s each on 4 vCPUs (AMD EPYC).", "r²SCAN relaxation of the glass in our DFT code, 6 runs (118 atoms): 90 to 582 s each on 16 vCPUs (AMD EPYC, Intel Xeon).", "levels of the glass in our DFT code, once with HSE06 and twice with dielectric-dependent PBE0, 6 runs (118 atoms): 166 to 440 s each on 16 vCPUs (AMD EPYC, Intel Xeon).", "melt and quench of the insulator on the channel with PET-MAD, 10 runs (297 atoms): 1,401 to 1,637 s each on 16 vCPUs (AMD EPYC).", "r²SCAN relaxation of the stack in our DFT code, 10 runs (387 atoms): 356 to 1,116 s each on 16 vCPUs (AMD EPYC, Intel Xeon)."]}